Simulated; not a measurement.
{"title": "On ZnF₂(110) with one added ZnF₂ unit, one Zn atom takes 1 Br in exchange for the surface's halide", "sort": "ligand exchange", "process": "A model of a step in thermal atomic layer etching. Materials and reagents are varied systematically, so this pair needn't be a known or workable etch.", "surface": "ZnF₂(110) with one added ZnF₂ unit. The reacting atom is the added Zn. It starts with 5 F as neighbours, of which no F is terminal.", "notation": "Each energy is that of its equation's right side less the left, so it's negative where energy is released. What isn't in square brackets is a gas.", "series": [{"series": "On fluorides and fluorinated surfaces, a metal atom takes 1 Br in exchange for the surface's halide", "what_changes": "the surface", "here": "ZnF₂(110) with one added ZnF₂ unit"}, {"series": "On ZnF₂(110) with one added ZnF₂ unit, one Zn atom takes 1 of an anionic ligand in exchange for the surface's halide", "what_changes": "the ligand", "here": "Br"}, {"series": "On ZnF₂(110) with one added ZnF₂ unit, one Zn atom takes one Br after another", "what_changes": "their number", "here": 1}], "method": {"slab": "The slab was cut from the crystal, at r²SCAN+rVV10's lattice, as a stoichiometric and nonpolar one whose ending the learned potential PET-MAD chose. Both its sides were relaxed in r²SCAN+rVV10 before its lowest atoms were held. One formula unit was then put on top, in the lowest place that the potential found, as a model of a rough surface. For this record DFT relaxed all but the 40 held atoms of the slab's 147 (Zn₄₉F₉₈), in a periodic cell of 13.24 by 14.13 Å at 62° (1.65 nm²) that is 30 Å high.", "dft": "Plane-wave PAW DFT in our DFT code, with a cutoff of 570 eV (around which the plane waves fade out), the Γ point alone, Gaussian smearing of 0.02 eV and a dipole correction. Each gas is one molecule in a box, at the same cutoff. Structures were converged on r²SCAN+rVV10's own forces, to 0.03 eV/Å unless a doubt says otherwise, by our optimiser, in which a learned potential only chooses the next point. Each energy is then a single point with a search for lower electronic states, magnetic ones included. The values in HSE06-D3(BJ), rev-vdW-DF2, RPBE and ωB97M-V are such single points on r²SCAN+rVV10's structures, and not those methods' own minima or saddles. RPBE has no dispersion term, so can put a state that dispersion binds, as it does a large adsorbed molecule, far too high.", "search": "Each changed surface was searched with the potential PET-MAD-S 1.6, learned from r²SCAN without spin, with D3(BJ) added, in 144 to 480 relaxations from random starts, short hot dynamics, ligands placed anew and hops of anions. Only forms in which every ligand is whole and bonded to the reacting atom, and no other metal atom has moved by over 1.6 Å, were counted. Those counts include a deeper search, from new starts and with more moves of anions, for the surface without its Zn atom and 2 F. The vacancy was also searched without the limit on moves, which gained 0.1 eV at most. Molecules' shapes and spins were searched with the learned potential OrbMol-v2. DFT relaxed the lowest one or few of each, and its own lowest is given. A lower form may exist.", "crystal": "The bulk crystal is ZnF₂ in the space group P4_2/mnm, relaxed in r²SCAN+rVV10, with a 5×5×7 mesh of k-points."}, "known_errors": ["This sort missed our check against the temperatures at which chlorosilanes and TiCl₄ begin to etch fluoride powders, which tests only an order. Over 17 cases, the energy of an atom's whole removal from one flat face in r²SCAN+rVV10 put 28 of 38 like pairs (74%) in the measured order, where the mark was 75% and chance gives 50%. Those cases rest on seven slabs, and no other ligand or sort of surface was tested.", "A search with twice the effort and another seed led DFT to a form of one of the changed surfaces over 0.1 eV lower in 11 of 46 repeated cases (by up to 1.33 eV). Those repeats were made without any deeper search. On halides, slabs with 1.5 to 2.1 times the atoms changed 12 cases' energies by 0.076 eV on average (2.1% of their mean size), and by at most 0.22. VASP, on the same structures and where it found the same total moments, changed 26 cases' energies by 0.035 eV on average (1.3% of their mean size), and by at most 0.18. A finer k-mesh changed 24 cases' energies by 0.007 eV on average (0.2% of their mean size), and by at most 0.08.", "With two or more ligands on the atom, one search alone can miss a far lower form. ", "Molecules and crystals passed our check of the changes between like cases, against measured or tabulated enthalpies, which include the vibrations that these energies lack. r²SCAN+rVV10's mean errors, with their shares of the enthalpies' mean size, were 0.17 eV (5%) for 19 sublimations of halides, 0.10 eV (9%) for 13 gaseous dimers and adducts, 0.31 eV (33%) for 9 gas reactions that each exchange two to four F for Cl (half of it from InF₃ alone) and 0.33 eV (35%) for 4 reactions that form gaseous acetylacetonates. In the first two groups its values mostly lie above the enthalpies. On r²SCAN+rVV10's structures the four shares were 4, 8, 50 and 52% in HSE06-D3(BJ); 11, 10, 39 and 46% in rev-vdW-DF2; 43, 42, 41 and 53% in RPBE; 4, 5, 35 and 24% in ωB97M-V.", "Energies are electronic ones, extrapolated to no smearing, with no zero-point, thermal or entropy terms and no spin–orbit coupling. They hold for this slab and coverage, and the slab's size wasn't varied for this case.", "These are differences between minima. No barrier was calculated, nor any decomposition of the ligands, and each gas is the one written molecule, though some would condense or form larger ones."], "values": [{"quantity": "energy to take up the last ligand from its acid", "definition": "[the starting surface] + HBr → [the surface with 1 Br on its Zn atom and 1 F fewer] + HF", "eV": {"r²SCAN+rVV10": -0.56, "HSE06-D3(BJ)": -0.73, "rev-vdW-DF2": -0.59, "RPBE": -0.47, "ωB97M-V": -0.58}, "agreement": "The 4 methods with dispersion agree on the sign, and span 0.17 eV, or 30% of r²SCAN+rVV10's value. RPBE, without dispersion, has the same sign as r²SCAN+rVV10."}, {"quantity": "energy for the atom to leave with its ligands", "definition": "[the surface with 1 Br on its Zn atom and 1 F fewer] → [the surface without its Zn atom and 2 F] + ZnFBr", "eV": {"r²SCAN+rVV10": 2.29, "HSE06-D3(BJ)": 1.96, "rev-vdW-DF2": 1.6, "RPBE": 0.4, "ωB97M-V": 2.12}, "agreement": "The 4 methods with dispersion agree on the sign, and span 0.69 eV, or 30% of r²SCAN+rVV10's value. RPBE, without dispersion, has the same sign as r²SCAN+rVV10."}, {"quantity": "energy for the atom to leave as its plain halide", "definition": "[the starting surface] → [the surface without its Zn atom and 2 F] + ZnF₂", "eV": {"r²SCAN+rVV10": 2.56, "HSE06-D3(BJ)": 2.16, "rev-vdW-DF2": 1.79, "RPBE": 0.72, "ωB97M-V": 2.41}, "agreement": "The 4 methods with dispersion agree on the sign, and span 0.77 eV, or 30% of r²SCAN+rVV10's value. RPBE, without dispersion, has the same sign as r²SCAN+rVV10."}, {"quantity": "energy of the whole removal from this site", "definition": "[the starting surface] + HBr → [the surface without its Zn atom and 2 F] + ZnFBr + HF", "eV": {"r²SCAN+rVV10": 1.72, "HSE06-D3(BJ)": 1.23, "rev-vdW-DF2": 1.01, "RPBE": -0.07, "ωB97M-V": 1.54}, "agreement": "The 4 methods with dispersion agree on the sign, and span 0.71 eV, or 41% of r²SCAN+rVV10's value. RPBE, without dispersion, has the opposite sign to r²SCAN+rVV10."}, {"quantity": "energy of the whole removal from the bulk crystal", "definition": "[one Zn atom's share of the bulk crystal] + HBr → ZnFBr + HF", "eV": {"r²SCAN+rVV10": 2.01, "HSE06-D3(BJ)": 1.66, "rev-vdW-DF2": 1.39, "RPBE": 0.48, "ωB97M-V": 1.86}, "agreement": "The 4 methods with dispersion agree on the sign, and span 0.62 eV, or 31% of r²SCAN+rVV10's value. RPBE, without dispersion, has the same sign as r²SCAN+rVV10."}, {"quantity": "energy to take up the last ligand from another reagent", "definition": "[the starting surface] + SiBr₄ → [the surface with 1 Br on its Zn atom and 1 F fewer] + SiFBr₃", "eV": {"r²SCAN+rVV10": -1.11, "HSE06-D3(BJ)": -1.13, "rev-vdW-DF2": -1.07, "RPBE": -0.93, "ωB97M-V": -1.12}, "agreement": "The 4 methods with dispersion agree on the sign, and span 0.06 eV, or 5% of r²SCAN+rVV10's value. RPBE, without dispersion, has the same sign as r²SCAN+rVV10."}, {"quantity": "energy of the whole removal from this site by that reagent", "definition": "[the starting surface] + SiBr₄ → [the surface without its Zn atom and 2 F] + ZnFBr + SiFBr₃", "eV": {"r²SCAN+rVV10": 1.17, "HSE06-D3(BJ)": 0.83, "rev-vdW-DF2": 0.53, "RPBE": -0.53, "ωB97M-V": 1.0}, "agreement": "The 4 methods with dispersion agree on the sign, and span 0.64 eV, or 55% of r²SCAN+rVV10's value. RPBE, without dispersion, has the opposite sign to r²SCAN+rVV10."}], "states": {"about": "All of these are r²SCAN+rVV10's, unless a key names another method. An atom's number is its place in the cell, and a bonded neighbour is any atom within about 1.3 times the sum of the covalent radii. A slab's gap and edges are those of the whole thin slab at its k-points, surface states and underside included, so they aren't the material's own. Where a molecule has no bound empty level, its LUMO is a state of its box. The dipole is the whole cell's, and is positive where its positive end is on top. Numbers differ from state to state. Positions are those of the reacting atom, its ligands and their bonded neighbours, or of the atoms around a vacancy, with the vacuum along +z.", "each": [{"state": "the starting surface", "formula": "Zn₄₉F₉₈", "bonded_neighbours_Å": {"Zn145": "F146 1.90, F147 1.90, F131 2.05, F130 2.05, F100 2.15"}, "bonds_that_tie_it_to_the_surface_Å": {"Zn145": [1.9, 1.9, 2.05, 2.05, 2.15]}, "bader_charges_e": {"Zn145": 1.5}, "gap_eV": {"r²SCAN+rVV10": 3.8, "HSE06-D3(BJ)": 5.57}, "band_edges_from_the_vacuum_eV": {"r²SCAN+rVV10": {"highest_filled": -8.2, "lowest_empty": -4.39}, "HSE06-D3(BJ)": {"highest_filled": -9.48, "lowest_empty": -3.92}}, "dipole_e_Å": 0.12, "positions_Å": "F100 11.35 7.80 13.61; F130 13.14 6.45 15.10; F131 13.14 9.15 15.11; Zn145 11.72 7.80 15.73; F146 10.47 6.38 15.80; F147 10.47 9.23 15.80"}, {"state": "the surface with 1 Br on its Zn atom and 1 F fewer", "formula": "Zn₄₉BrF₉₇", "other_starts_relaxed_by_dft_lie_higher_by_eV": [0.14, 0.41, 0.41], "bonded_neighbours_Å": {"Zn145": "F146 1.92, F130 2.01, F131 2.15, F100 2.16, Br147 2.35"}, "bonds_that_tie_it_to_the_surface_Å": {"Zn145": [1.92, 2.01, 2.15, 2.16]}, "ligands'_bonds_to_metal_atoms_Å": ["Br: Br147–Zn44 2.51, Br147–Zn145 2.35"], "rise_from_its_starting_place_Å": 0.09, "bader_charges_e": {"Zn145": 1.36, "Br147": -0.48}, "gap_eV": {"r²SCAN+rVV10": 3.5, "HSE06-D3(BJ)": 4.55}, "band_edges_from_the_vacuum_eV": {"r²SCAN+rVV10": {"highest_filled": -7.88, "lowest_empty": -4.38}, "HSE06-D3(BJ)": {"highest_filled": -8.45, "lowest_empty": -3.91}}, "dipole_e_Å": 0.13, "positions_Å": "Zn44 9.92 9.41 13.99; F100 11.33 7.84 13.70; F130 13.14 6.46 15.14; F131 13.16 9.16 15.08; Zn145 11.74 7.72 15.82; F146 10.49 6.26 15.76; Br147 10.27 9.45 16.47"}, {"state": "HBr", "formula": "HBr", "bonded_neighbours_Å": {"H1": "Br2 1.42"}, "bader_charges_e": {"H1": 0.13, "Br2": -0.13}}, {"state": "HF", "formula": "HF", "bonded_neighbours_Å": {"H1": "F2 0.92"}, "bader_charges_e": {"H1": 0.72, "F2": -0.72}}, {"state": "the surface without its Zn atom and 2 F", "formula": "Zn₄₈F₉₆", "bonded_neighbours_Å": {"F100": "Zn43 2.00, Zn44 2.00, Zn24 2.08", "F130": "Zn24 1.93, Zn22 1.93", "F131": "Zn24 1.93, Zn26 1.93", "Zn43": "F87 1.96, F100 2.00, F97 2.00, F120 2.00, F123 2.00", "Zn44": "F91 1.96, F103 2.00, F100 2.00, F123 2.00, F126 2.00"}, "gap_eV": {"r²SCAN+rVV10": 3.8, "HSE06-D3(BJ)": 5.56}, "dipole_e_Å": -0.01, "positions_Å": "Zn43 9.97 6.24 13.81; Zn44 9.97 9.36 13.81; F100 11.21 7.80 13.89; F130 13.21 6.24 15.13; F131 13.22 9.36 15.13"}, {"state": "ZnFBr", "formula": "ZnBrF", "bonded_neighbours_Å": {"Zn1": "F2 1.72, Br3 2.17"}, "bader_charges_e": {"Zn1": 1.15, "F2": -0.69, "Br3": -0.46}, "homo_lumo_gap_eV": {"r²SCAN+rVV10": 5.49, "HSE06-D3(BJ)": 6.31}, "positions_Å": "Zn1 7.89 8.13 8.15; F2 7.02 9.08 9.29; Br3 8.99 6.92 6.71"}, {"state": "ZnF₂", "formula": "ZnF₂", "bonded_neighbours_Å": {"Zn1": "F3 1.71, F2 1.71"}, "bader_charges_e": {"Zn1": 1.36, "F3": -0.68}}, {"state": "SiBr₄", "formula": "SiBr₄", "bonded_neighbours_Å": {"Si1": "Br4 2.19, Br3 2.19, Br5 2.19, Br2 2.19"}, "bader_charges_e": {"Si1": 2.72, "Br5": -0.68}}, {"state": "SiFBr₃", "formula": "SiBr₃F", "bonded_neighbours_Å": {"Si1": "F2 1.58, Br3 2.18, Br4 2.18, Br5 2.18"}, "bader_charges_e": {"Si1": 2.94, "F2": -0.86, "Br5": -0.69}}]}, "run_times": ["r²SCAN+rVV10 relaxation in our DFT code, with the learned potential PET-MAD choosing the steps, 7 runs (144 to 147 atoms): 62 to 184 s each on 16 vCPUs (AMD EPYC, Intel Xeon).", "r²SCAN+rVV10 single point in our DFT code, with a search for lower electronic states, 7 runs (144 to 147 atoms): 62 to 249 s each on 16 vCPUs (AMD EPYC, Intel Xeon, Intel Xeon 6975P-C).", "search for low forms with the learned potential PET-MAD and D3(BJ), 6 runs (144 to 147 atoms): 1,535 to 5,389 s each on 16 vCPUs (AMD EPYC, Intel Xeon).", "rev-vdW-DF2 single point in our DFT code, with a search for lower electronic states, 4 runs (144 to 147 atoms): 58 to 203 s each on 16 vCPUs (AMD EPYC, Intel Xeon).", "RPBE single point in our DFT code, with a search for lower electronic states, 4 runs (144 to 147 atoms): 43 to 118 s each on 16 vCPUs (AMD EPYC, Intel Xeon).", "HSE06-D3(BJ) single point in our DFT code, with a search for lower electronic states, 3 runs (144 to 147 atoms): 328 to 779 s each on 16 vCPUs (AMD EPYC, Intel Xeon).", "ωB97M-V single point in our DFT code, with a search for lower electronic states, 3 runs (144 to 147 atoms): 1,286 to 1,938 s each on 16 vCPUs (AMD EPYC, Intel Xeon).", "HSE06-D3(BJ) single point in our DFT code, with a search for lower electronic states (147 atoms): 18 s on one H100.", "ωB97M-V single point in our DFT code, with a search for lower electronic states (147 atoms): 45 s on one H100.", "search for a molecule's low forms with the learned potential OrbMol-v2, 6 runs (2 to 5 atoms): 9 to 16 s each on 8 vCPUs (AMD EPYC, Intel Xeon).", "r²SCAN+rVV10 relaxation of a molecule in our DFT code, with the learned potential OrbMol-v2 choosing the steps, 6 runs (2 to 5 atoms): 12 to 19 s each on 16 vCPUs (AMD EPYC).", "r²SCAN+rVV10 single point of a molecule in our DFT code, with a search for lower electronic states, 6 runs (2 to 5 atoms): 30 to 95 s each on 8 vCPUs (AMD EPYC, Intel Xeon).", "rev-vdW-DF2 single point of a molecule in our DFT code, with a search for lower electronic states, 6 runs (2 to 5 atoms): 16 to 51 s each on 8 vCPUs (AMD EPYC, AMD EPYC 9755).", "RPBE single point of a molecule in our DFT code, with a search for lower electronic states, 6 runs (2 to 5 atoms): 9 to 52 s each on 8 vCPUs (AMD EPYC, Intel Xeon).", "HSE06-D3(BJ) single point of a molecule in our DFT code, with a search for lower electronic states, 4 runs (2 to 3 atoms): 19 to 109 s each on 8 vCPUs (AMD EPYC, Intel Xeon).", "ωB97M-V single point of a molecule in our DFT code, with a search for lower electronic states, 4 runs (2 to 3 atoms): 59 to 214 s each on 8 vCPUs (AMD EPYC, Intel Xeon).", "HSE06-D3(BJ) single point of a molecule in our DFT code, with a search for lower electronic states, 2 runs (5 atoms): 11 s each on one H200.", "ωB97M-V single point of a molecule in our DFT code, with a search for lower electronic states (5 atoms): 17 s on one H100.", "ωB97M-V single point of a molecule in our DFT code, with a search for lower electronic states (5 atoms): 17 s on one H200.", "r²SCAN+rVV10 single point of the bulk crystal in our DFT code, with a search for lower electronic states (6 atoms): 3 s on 16 vCPUs (AMD EPYC).", "rev-vdW-DF2 single point of the bulk crystal in our DFT code, with a search for lower electronic states (6 atoms): 4 s on 16 vCPUs (AMD EPYC).", "RPBE single point of the bulk crystal in our DFT code, with a search for lower electronic states (6 atoms): 3 s on 16 vCPUs (AMD EPYC).", "HSE06-D3(BJ) single point of the bulk crystal in our DFT code, with a search for lower electronic states (6 atoms): 47 s on 16 vCPUs (AMD EPYC).", "ωB97M-V single point of the bulk crystal in our DFT code, with a search for lower electronic states (6 atoms): 15 s on one H200."]}